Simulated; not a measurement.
{"formula": "MoS2", "space_group": "P-6m2", "property": "Seebeck coefficient against doping and temperature", "of": {"carriers": "holes"}, "method": {"name": "Boltzmann equation at a constant relaxation time, on r²SCAN's bands with spin–orbit coupling and without rVV10", "program": "The DFT code and BoltzTraP2 26.3.1", "known_error": "In our only tests with gaps over 1 eV in r²SCAN, on three oxides and TiCoSb, whose gaps reach 2.2 eV, it fell short of all 14 measured coefficients, typically by a third."}, "notes": ["BoltzTraP2 interpolated the bands from 142 k-points that symmetry leaves distinct, and misses further points near the edges by about 1 meV.", "Each mass is that of one parabolic band with as many holes and the same conductivity or Seebeck coefficient.", "The values without an axis are for grains of all orientations side by side.", "While one sign of carrier conducts, the coefficient depends on how the relaxation time changes with energy, and not on its length. The second set of values has scattering in proportion to the density of states, which in doped crystals missed measurements by more, nearly always falling short, and sometimes had the wrong sign.", "Doping only moves the Fermi level in the static crystal's bands, which is crude at 10²¹ per cm³. Phonon drag and polarons are left out, and whether the crystal can be so doped or so heated isn't calculated.", "The remaining notes are on the crystal's structure and ground state.", "The gap in r²SCAN+rVV10 is typically 20 to 30% too narrow, by our tests."], "caution": "Some of these results are doubtful; see the notes after them.", "structure": {"cell": {"a": 3.171, "c": 6.81}, "sites": [["Mo", "1a", 0, 0, 0], ["S", "2h", "1/3", "2/3", 0.2285]], "relaxed_in": "r²SCAN+rVV10", "starting_structure": "a calculated one from the Alexandria database"}, "values": {"net_doping_per_cm3": [1e+18, 1e+19, 1e+20, 1e+21], "seebeck_coefficient_microvolt_per_K": {"300 K": [499, 303, 126, 36], "600 K": [588, 391, 201, 76], "900 K": [639, 449, 257, 112]}, "seebeck_coefficient_with_scattering_by_density_of_states_microvolt_per_K": {"300 K": [451, 258, 94, 6], "600 K": [541, 344, 158, 21], "900 K": [588, 392, 200, 40]}, "seebeck_coefficient_by_axis_microvolt_per_K": {"a": {"300 K": [502, 306, 129, 40], "600 K": [594, 397, 207, 85], "900 K": [646, 459, 268, 126]}, "c": {"300 K": [495, 299, 122, 29], "600 K": [581, 383, 193, 58], "900 K": [630, 434, 241, 85]}}, "conductivity_over_relaxation_time_1e18_per_ohm_m_s": {"300 K": [0.028, 0.28, 2.8, 26], "600 K": [0.027, 0.27, 2.7, 26], "900 K": [0.027, 0.27, 2.7, 25]}, "conductivity_over_relaxation_time_by_axis_1e18_per_ohm_m_s": {"a": {"300 K": [0.023, 0.23, 2.3, 24], "600 K": [0.023, 0.23, 2.4, 25], "900 K": [0.024, 0.24, 2.4, 25]}, "c": {"300 K": [0.038, 0.37, 3.6, 29], "600 K": [0.035, 0.35, 3.5, 28], "900 K": [0.033, 0.33, 3.2, 26]}}, "undoped_seebeck_coefficient_microvolt_per_K": {"900 K": -109}, "undoped_seebeck_coefficient_with_scattering_by_density_of_states_microvolt_per_K": {"900 K": 501}, "undoped_seebeck_coefficient_by_axis_microvolt_per_K": {"a": {"900 K": -280}, "c": {"900 K": 371}}, "undoped_conductivity_over_relaxation_time_1e18_per_ohm_m_s": {"900 K": 0.0033}, "undoped_conductivity_over_relaxation_time_by_axis_1e18_per_ohm_m_s": {"a": {"900 K": 0.0037}, "c": {"900 K": 0.0026}}, "undoped_carriers_of_each_sign_per_cm3": {"900 K": 5.9e+16}, "fermi_level_below_the_valence_band_top_eV": {"300 K": [-0.08, -0.02, 0.07, 0.34], "600 K": [-0.22, -0.1, 0.04, 0.32], "900 K": [-0.39, -0.2, -0.01, 0.3]}, "conductivity_mass_in_electron_masses": {"300 K": [1.0, 1.0, 1.0, 1.1], "600 K": [1.0, 1.0, 1.0, 1.1], "900 K": [1.1, 1.1, 1.1, 1.1]}, "seebeck_mass_in_electron_masses": {"300 K": [1.0, 1.0, 1.0, 1.2], "600 K": [1.0, 1.0, 1.0, 1.3], "900 K": [1.1, 1.1, 1.1, 1.4]}, "highest_power_factor_over_relaxation_time_1e10_W_per_m_K2_s": {"300 K": 4.4, "600 K": 15, "900 K": 32}, "doping_at_that_power_factor_per_cm3": {"300 K": 9e+19, "600 K": 1e+21, "900 K": 1e+21}, "seebeck_coefficient_at_that_power_factor_microvolt_per_K": {"300 K": 131, "600 K": 76, "900 K": 112}, "with_a_coefficient_of_at_least_100_microvolt_per_K": {"highest_power_factor_over_relaxation_time_1e10_W_per_m_K2_s": {"600 K": 13}, "doping_at_that_power_factor_per_cm3": {"600 K": 5e+20}, "seebeck_coefficient_at_that_power_factor_microvolt_per_K": {"600 K": 101}}, "gap_of_these_bands_eV": 1.34}, "ground_state": {"method": "r²SCAN+rVV10", "program": "dft", "energy_above_hull_meV_per_atom": 25, "magnetic_order": "none"}, "notes_on_the_results": {"notes": ["The bands have a gap of 1.34 eV, against a gap of 1.34 eV without spin–orbit coupling.", "Within 0.3 eV of their top, the valence bands have maxima at A (one valley). Valleys with a barrier of under 15 meV between them count as one.", "The undoped values hang on the gap, and the coefficient above all on the assumption that electrons and holes have the same relaxation time. At 900 K the two sets disagree even in its sign, so the bands alone don't settle it. At 900 K they hold only for a perfect crystal, since a real one's defects can outnumber so few carriers. At 300 and 600 K the gap is too wide for the sums to give them.", "The highest power factor is sought among the dopings of 10¹⁷ to 10²¹ per cm³ that give the coefficient the carriers' own sign, and leave the Fermi level within 0.5 eV of the gap. At 600 and 900 K it is still rising at one of those limits. At 600 K its coefficient is under 100 μV/K in size, so the carriers' own conduction of heat would leave a poor thermoelectric.", "The remaining notes are on the crystal's structure and ground state.", "The crystal lies 25 meV per atom above another structure of this formula, a measured one (COD 1531960) in space group P6_3/mmc."]}, "run_times": {"this_property": ["r²SCAN single point, 2 runs (3 atoms): 6 s (196 k-points) and 8 s (864 k-points) on 4 vCPUs (AMD EPYC).", "r²SCAN single point with band energies, 2 runs (3 atoms, 196 k-points): 6 s (bands at 9 k-points) and 9 s (bands at 105 k-points) on 4 vCPUs (AMD EPYC).", "r²SCAN+SOC single point with band energies, 3 runs (3 atoms, 196 k-points): from 8 s (bands at 9 k-points) to 16 s (bands at 93 k-points) on 4 vCPUs (Intel Xeon), summing to 40 s.", "BoltzTraP2, band interpolation and Boltzmann transport (3 atoms, 10 bands, 142 irreducible k-points): 13 s on 4 vCPUs (AMD EPYC).", "BoltzTraP2, band interpolation and search for valleys (3 atoms, 10 bands, 142 irreducible k-points): 6 s on 4 vCPUs (AMD EPYC).", "Together these used 5.9 vCPU-minutes."]}}